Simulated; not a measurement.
{"step": "CHCHCHCHCC* + O* → CHCCHCHCC* + OH*", "face": "Mo(110)", "about": "Part of a network of reactions for the thermal atomic layer deposition of Mo on itself. The slab was cut from the crystal at rev-vdW-DF2's lattice (a = 3.149 Å), and is 6.7 Å thick, with its lowest 50% of atoms held. In rev-vdW-DF2's tests of this slab with Cl, CO and an adatom, a finer k-mesh than the energies' moved an energy of adsorption by up to 0.03 eV (1.5%), a wider cell (where the site was the same) by 0.02 eV (0.8%), and more held layers by 0.02 eV (0.9%), where the percentages are of those energies' mean size. ", "method": "Plane-wave PAW DFT in our DFT code. rev-vdW-DF2 made the structures and vibrations, from starts that learned potentials proposed, and r²SCAN+rVV10, optB88-vdW and RPBE are single points on those structures. optB88-vdW is close kin to rev-vdW-DF2, so their agreement shows little, and RPBE has no dispersion, so it binds large fragments too weakly. A star marks what is adsorbed. Each fragment is alone in its cell on a clean face, where a film that grows is crowded and rough. Energies are electronic, with no zero-point energy unless they say so. The slab is Mo64, with its lowest 32 atoms held, in a cell of 1.12 nm² by 22.5 Å, with a dipole correction. Its k-mesh is 2×2 shifted for structures and 3×3 for energies, which are extrapolated from a Gaussian smearing of 0.2 eV. Each energy had a search for lower electronic states. rev-vdW-DF2's also tested for a magnet, and the other methods have spin only where it found one. Wavenumbers are with the slab held still, so by the reduced mass the stretch of a bond to one of its atoms is too low, by up to about half where that atom is much the lighter. Reactants and products are each at their lowest found, and apart, from runs that aren't among those timed here. Atoms count as bonded within 1.22 times the sum of their covalent radii plus 0.1 Å, and hollows of different stacking aren't told apart.", "search": "The learned potential PET-MAD began 18 scans and 40 guesses with the bonds half made, and refined the lowest, which it also tried at 24 other places. Another learned potential climbed from 32 copies of the lowest tops. DFT tried 2 of the lowest paths, and a lower one may exist. Moves between sites and conformers are taken to be faster than the step. One calculator jumped between all these structures, which is the likely cause of any warning on its trajectory's energy.", "known_errors": ["Against 15 barriers of small molecules on Ru, Rh, Ir and NiAl, derived from measurements (three are those of functionals that match molecular beams, one of them RPBE), the mean absolute error was 0.41 eV (46% of the mean size) in rev-vdW-DF2, 0.50 (55%) in r²SCAN+rVV10, 0.35 (39%) in optB88-vdW and 0.16 (18%) in RPBE. On average rev-vdW-DF2 put the 7 from the gas 0.56 eV (77%) too low, the 5 splittings on the surface 0.29 eV (31%) too low and the 3 recombinations 0.28 eV (22%) too high. In rev-vdW-DF2, 29 differences between them of over 0.2 eV (0.87 on average) were 58% off, and 86% had the right sign. So rev-vdW-DF2 missed our pass mark (0.2 eV and 25%, with differences under 50% off and 85% right in sign). RPBE met it. Trends between faces are barely tested. No measured case had a halogen, a precursor or a large ligand, or was on Mo or a silicide.", "A random 162 steps were searched again on PET-MAD alone, about three times as hard and from another seed. In rev-vdW-DF2 its top was over 0.1 eV lower (about 14% of a typical barrier) in 24, and that much higher in 11. Only 10 of the lower ones were converged saddles that lead to the products, and those were at most 0.5 eV lower.", "As a test of the program alone, VASP made r²SCAN+rVV10 single points on the same structures for 1099 steps of smaller fragments without spin. Its barriers differed from our DFT code's by a mean 0.004 eV (0.6% of their mean size), and by at most 0.03."], "outcome": "The top is a saddle that was converged on DFT's forces, with a negative curvature along its mode. DFT relaxations from its two sides gave the structures before and after it. Those could stop at 0.05 eV/Å, so either may be a shelf and no true minimum.", "top_above_the_reactants_eV": {"rev-vdW-DF2": 1.68, "r²SCAN+rVV10": 1.72, "optB88-vdW": 1.77, "RPBE": 1.75, "range": "0.09 eV, 5% of their mean size (0.09 eV without RPBE)"}, "reaction_energy_eV": {"rev-vdW-DF2": 0.23, "r²SCAN+rVV10": 0.21, "optB88-vdW": 0.19, "RPBE": 0.11, "range": "0.12 eV, 65% of their mean size (0.04 eV without RPBE)", "signs": "agree"}, "rates": {"about": "By transition-state theory, at kT/h over the highest in free energy of the top and the two sides, with no tunnelling, diffusion or count of equivalent paths. Where two fragments meet, a constant is per site, and is to be multiplied by both coverages. The adsorbate's atoms vibrate harmonically on a rigid slab, with imaginary modes and those under 50 cm⁻¹ raised to that, which understates the entropy of what is loosely bound.", "°C": [200, 300, 400], "forward": {"rev-vdW-DF2_zero_point_change_to_the_top_eV": -0.11, "rev-vdW-DF2_prefactor_over_the_top_at_300_°C_per_s": "9.7e+12", "log10_rate_constant_per_s": {"rev-vdW-DF2": [-3.8, -0.8, 1.3], "r²SCAN+rVV10": [-4.2, -1.1, 1.0], "optB88-vdW": [-4.7, -1.6, 0.6], "RPBE": [-4.5, -1.4, 0.8], "range": [0.9, 0.8, 0.7], "range_without_RPBE": [0.9, 0.8, 0.7]}}, "backward": {"rev-vdW-DF2_zero_point_change_to_the_top_eV": -0.14, "rev-vdW-DF2_prefactor_over_the_top_at_300_°C_per_s": "4.3e+12", "log10_rate_constant_per_s": {"rev-vdW-DF2": [-1.4, 1.1, 2.8], "r²SCAN+rVV10": [-1.9, 0.6, 2.4], "optB88-vdW": [-2.7, 0.0, 1.9], "RPBE": [-3.3, -0.5, 1.5], "range": [1.9, 1.6, 1.3], "range_without_RPBE": [1.3, 1.1, 0.9]}}}, "in_rev-vdW-DF2": {"apart": {"CHCHCHCHCC*": "C to 3 Mo (×3); C to 1 Mo (×2); C to 2 Mo; H to 1 Mo", "O*": "O to 3 Mo", "CHCCHCHCC*": "C to 3 Mo (×4)", "OH*": "O to 3 Mo"}, "along_the_path": {"before": {"eV_against_the_top_on_the_structures_mesh": -0.86, "parting_C7–H8_Å": 1.1, "forming_H8–O11_Å": 2.6, "bonded": "C to 3 Mo (×3); C to 1 Mo (×3); H to 1 Mo; O to 3 Mo"}, "top": {"eV_against_the_top_on_the_structures_mesh": 0.0, "parting_C7–H8_Å": 1.46, "forming_H8–O11_Å": 1.28, "bonded": "C to 3 Mo (×4); C to 1 Mo (×2); H to 1 Mo; O to 3 Mo"}, "after": {"eV_against_the_top_on_the_structures_mesh": -0.94, "parting_C7–H8_Å": 2.98, "forming_H8–O11_Å": 0.97, "bonded": "C to 3 Mo (×4); C to 1 Mo (×2); O to 3 Mo"}}, "at_the_top": {"bonds_to_the_slab_Å": {"C1–Mo(s)": [2.03, 2.18, 2.19], "C2–Mo(s)": [2.22, 2.23, 2.39], "C3–Mo(s)": [2.42], "C5–Mo(s)": [2.46], "C7–Mo(s)": [2.15, 2.33, 2.48], "H8–Mo(s)": [1.94], "C9–Mo(s)": [2.18, 2.28, 2.32], "O11–Mo(s)": [2.12, 2.13, 2.16]}, "own_bonds_Å": {"C1–C2": 1.39, "C2–C3": 1.43, "C3–C5": 1.41, "C5–C7": 1.45, "C7–C9": 1.49}, "bader_charge_e": -3.16, "bader_charges_e": {"C1": -0.74, "C2": -0.53, "C3": -0.06, "C5": -0.09, "C7": -0.58, "C9": -0.66, "O11": -1.08}, "work_function_eV": {"clean": 4.84, "with_it": 4.34}, "d_band_centre_of_the_bonded_atoms_when_clean_eV": -0.21, "largest_move_of_a_slab_atom_Å": 0.2, "wavenumbers_cm-1": "1461i 190 206 277 304 322 339 367 370 392 423 455 462 480 510 571 646 681 789 819 880 920 1001 1028 1113 1206 1319 1378 1446 1491 2951 3038 3051", "structure_Å": "C1 0.00 0.00 1.39; C2 1.01 -0.93 1.60; C3 2.00 -1.43 2.51; H4 2.52 -0.71 3.16; C5 2.48 -2.75 2.46; H6 3.34 -3.01 3.08; C7 1.88 -3.77 1.63; H8 0.45 -3.56 1.79; C9 2.11 -5.24 1.55; H10 2.16 -5.80 2.50; O11 -0.76 -3.39 1.42; Mo(s) -0.45 -1.73 0.13; Mo(s) -1.32 0.88 0.13; Mo(s) 1.50 0.80 0.03; Mo(s) 2.46 -1.85 0.17; Mo(s) 0.57 -4.39 0.05; Mo(s) 3.42 -4.41 0.01; Mo(s) 1.51 -6.86 0.07; Mo(s) -2.14 -4.29 0.07"}}, "run_times": ["a search for a fragment's poses with the learned potential PET-MAD (74 atoms): 356 s on 16 vCPUs (AMD EPYC).", "a search for a step's saddles with the learned potential PET-MAD (75 atoms): 1,237 s on 16 vCPUs (AMD EPYC).", "rev-vdW-DF2 search for a saddle and its ends in our DFT code, with the learned potential PET-MAD choosing the steps (75 atoms): 4,137 s on 16 vCPUs (AMD EPYC).", "rev-vdW-DF2 relaxation of a slab in our DFT code (64 atoms): 29 s on 16 vCPUs (AMD EPYC).", "rev-vdW-DF2 single point on a slab in our DFT code, with a search for lower electronic states, 3 runs (64 to 75 atoms): 19 to 242 s each on 16 vCPUs (AMD EPYC).", "r²SCAN+rVV10 single point on a slab in our DFT code, with a search for lower electronic states, 2 runs (64 to 75 atoms): 123 to 132 s each on 16 vCPUs (AMD EPYC).", "optB88-vdW single point on a slab in our DFT code, with a search for lower electronic states, 2 runs (64 to 75 atoms): 37 to 45 s each on 16 vCPUs (AMD EPYC).", "RPBE single point on a slab in our DFT code, with a search for lower electronic states, 2 runs (64 to 75 atoms): 32 to 40 s each on 16 vCPUs (AMD EPYC).", "searches for saddles and their ends with a learned potential, and not DFT (75 atoms): 21 s on one shared H100.", "rev-vdW-DF2 force constants of an adsorbate by finite differences in our DFT code, 2 runs (75 atoms): 968 to 2,031 s each on 16 vCPUs (Intel Xeon)."]}